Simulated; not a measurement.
{"formula": "C6H5Cl3KNO5Ru", "space_group": "P-1", "property": "orbital make-up of the electronic states", "method": {"name": "r²SCAN+rVV10, with Löwdin's projections of the states", "program": "our DFT code", "known_error": "In our tests on 61 crystals, our DFT code and VASP agreed within 0.05 eV on a centre and 1 point on a share nine times in ten, but another choice of orbitals often changes a share by 10 to 60% of itself, and typically moves a centre by 0.1 eV, or by 0.3 for an early metal's d and 0.7 for a metal's p."}, "notes": ["Our DFT code projects the states on free atoms' orbitals, made orthogonal by Löwdin's method, and our own script averages over energy, so counts and shares are approximate.", "A shell's centre is the mean energy of the middle 80% of its filled states, over all its element's atoms, and its marks are the means around their 10% and 90% points. Its count includes its share of the bonds, so a formally empty shell has one too.", "What a shell has below the lowest energy that is counted, as in the 2s bands of N, O and F, is left out, so its count can be short.", "Energies are from the valence-band top, and states are counted down to −12 eV, or −17 for K 3p. A shell may have gaps between its marks, so its centre is a mean and needn't be a level. Weight in a distant band can pull a mark far out, and the centre too.", "The shares of the highest filled and the lowest empty state are means over any states that are degenerate with them. Those within 0.3 eV can differ, since a flatter band nearby can outweigh that state.", "The rest of the states lies in shells that aren't named, such as most elements' outer s, or in no orbital, as between the atoms. Most metals' empty p shells aren't projected on, so their neighbours' counts and shares take in part of that weight.", "The remaining notes are on the crystal's structure and ground state.", "The gap in r²SCAN+rVV10 is typically 20 to 30% too narrow, by our tests."], "structure": {"cell": {"a": 6.54, "b": 9.567, "c": 10.748, "alpha": 71.52, "beta": 85.38, "gamma": 73.79}, "sites": [["K", "2i", 0.2029, 0.1098, 0.0125], ["Ru", "2i", 0.3242, 0.6721, 0.1906], ["C", "2i", 0.0063, 0.8575, 0.3026], ["C", "2i", 0.0162, 0.2933, 0.4693], ["C", "2i", 0.0781, 0.7172, 0.4066], ["C", "2i", 0.1365, 0.0224, 0.6695], ["C", "2i", 0.1622, 0.1685, 0.4512], ["C", "2i", 0.2753, 0.1604, 0.3256], ["O", "2i", 0.0833, 0.861, 0.1838], ["O", "2i", 0.1335, 0.2177, 0.2174], ["O", "2i", 0.2178, 0.0357, 0.5481], ["O", "2i", 0.2216, 0.6081, 0.3811], ["O", "2i", 0.3368, 0.6042, 0.7592], ["N", "2i", 0.4709, 0.4925, 0.7869], ["H", "2i", 0.0247, 0.6009, 0.6111], ["H", "2i", 0.109, 0.3287, 0.1841], ["H", "2i", 0.1964, 0.9099, 0.7384], ["H", "2i", 0.3555, 0.0408, 0.3356], ["H", "2i", 0.3976, 0.2228, 0.3092], ["Cl", "2i", 0.069, 0.568, 0.1293], ["Cl", "2i", 0.3841, 0.7886, 0.9666], ["Cl", "2i", 0.4625, 0.1969, 0.7464]], "relaxed_in": "r²SCAN+rVV10", "starting_structure": "a measured one from the Crystallography Open Database"}, "values": {"filled_shells": {"K 3p": {"electrons_per_atom": 6.0, "centre_eV": -12.06, "lower_mark_eV": -12.2, "upper_mark_eV": -12.0}, "Ru 4d": {"electrons_per_atom": 6.2, "centre_eV": -2.85, "lower_mark_eV": -6.7, "upper_mark_eV": -0.1}, "C 2p": {"electrons_per_atom": 2.4, "centre_eV": -5.85, "lower_mark_eV": -9.8, "upper_mark_eV": -1.5}, "O 2p": {"electrons_per_atom": 4.3, "centre_eV": -5.24, "lower_mark_eV": -8.8, "upper_mark_eV": -1.5}, "N 2p": {"electrons_per_atom": 2.6, "centre_eV": -7.94, "lower_mark_eV": -9.0, "upper_mark_eV": -2.8}, "H 1s": {"electrons_per_atom": 0.6, "centre_eV": -6.21, "lower_mark_eV": -9.3, "upper_mark_eV": -2.8}, "Cl 3p": {"electrons_per_atom": 5.5, "centre_eV": -2.35, "lower_mark_eV": -4.1, "upper_mark_eV": -1.1}}, "shares_within_0.3_eV_of_the_valence_band_top_percent": {"Ru 4d": 49, "Cl 3p": 22, "O 2p": 16, "C 2p": 10, "N 2p": 1, "the rest": 2}, "shares_within_0.3_eV_of_the_conduction_band_bottom_percent": {"N 2p": 34, "Ru 4d": 31, "O 2p": 22, "Cl 3p": 7, "C 2p": 3, "the rest": 3}, "shares_of_the_highest_filled_state_percent": {"Ru 4d": 44, "O 2p": 21, "Cl 3p": 20, "C 2p": 12, "the rest": 2}, "shares_of_the_lowest_empty_state_percent": {"N 2p": 37, "Ru 4d": 30, "O 2p": 22, "Cl 3p": 5, "C 2p": 3, "H 1s": 1, "the rest": 3}}, "ground_state": {"method": "r²SCAN+rVV10", "program": "our DFT code", "energy_above_hull_meV_per_atom": 276, "magnetic_order": "none"}, "notes_on_the_results": {"notes": ["The highest energy at which K 3p holds most of the states is −11.90 eV, and the next band begins 0.85 eV above that."]}, "run_times": {"this_property": ["Our DFT code, r²SCAN+rVV10 single point with density of states (44 atoms, 36 k-points, 378-point k-mesh for the density of states): 2.3 min on 16 vCPUs (AMD EPYC)."]}}